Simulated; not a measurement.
{"formula": "Sr3YNi2O8", "space_group": "Amm2", "property": "Bader charges", "method": {"name": "r²SCAN+U (U = 2.4 eV on Ni), with Bader's analysis of the density", "program": "our DFT code", "known_error": "In our tests on over 100 crystals, our DFT code's and VASP's mean charges of an element differed by 0.01 e in the median, and by about 0.3 e at most, in perchlorates, where our DFT code's match a calculation with all the electrons."}, "notes": ["Sites are numbered by element in the order of the structure's list, and are given only where an element's atoms differ by 0.05 e or more.", "A Bader charge is not an oxidation state: in a salt it's usually smaller, and in an alloy it also counts how the atoms share the space.", "Our own script averages the atoms' charges, and gives any maximum of the density on a bond between two like atoms of a non-metal or metalloid to those atoms.", "Electrons between the atoms, as in an electride, count as an atom's unless the density has a maximum there.", "The remaining notes are on the crystal's structure and ground state.", "r²SCAN+U can choose the wrong magnetic order, or give one to a crystal that really has none."], "caution": "The crystal's structure or ground state is in some doubt; see the notes after the results.", "values": {"mean_charges_e": {"Sr": 1.59, "Y": 2.22, "Ni": 1.47, "O": -1.24}, "charges_of_unlike_sites_e": {"O1": -1.27, "O2": -1.29, "O3": -1.24, "O4": -1.37, "O5": -1.19}, "mean_basin_volumes_Å3": {"Sr": 15.4, "Y": 13.1, "Ni": 6.9, "O": 12.6}}, "structure": {"cell": {"a": 5.362, "b": 5.36, "c": 12.085}, "sites": [["Sr", "2a", 0, 0, 0], ["Sr", "2a", 0, 0, 0.2842], ["Sr", "2b", 0.5, 0, 0.4955], ["Y", "2b", 0.5, 0, 0.7731], ["Ni", "2a", 0, 0, 0.6404], ["Ni", "2b", 0.5, 0, 0.1372], ["O", "2a", 0, 0, 0.4842], ["O", "2a", 0, 0, 0.7999], ["O", "2b", 0.5, 0, 0.2958], ["O", "2b", 0.5, 0, 0.9656], ["O", "8f", 0.2596, 0.2401, 0.6472]], "relaxed_in": "r²SCAN+U (U = 2.4 eV on Ni)", "starting_structure": "a guess, made by putting other elements into another crystal's structure, and relaxing or resizing it with learned potentials"}, "ground_state": {"method": "r²SCAN+U", "program": "our DFT code", "energy_above_hull_meV_per_atom": 31, "magnetic_order": "ferromagnetic", "kind_of_order_is_decided_in_this_method": false}, "notes_on_the_results": {"notes": ["The remaining notes are on the crystal's structure and ground state.", "The magnetic order is undecided, since the lowest states are too close to rank with confidence.", "The crystal comes out as a metal with its U, which suits insulators: a U favours moments, and an order of charges or orbitals that would open a gap can be missed."]}, "run_times": {"this_property": ["Our DFT code, r²SCAN+U single point with Bader charges (14 atoms, 480 k-points, spin-polarised): 75 s on 16 vCPUs (AMD EPYC)."]}}